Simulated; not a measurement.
{"formula": "LaFe2C2", "space_group": "Fddd", "property": "magnetic ordering temperature, exchange couplings and magnons", "method": {"name": "r²SCAN linear response, with a classical Monte Carlo", "program": "The DFT code and UppASD 6.0.2"}, "notes": ["The spins are turned slightly, with all the electrons free to relax, and the energy is mapped on E = −Σ J e·e over pairs of unit vectors, so a positive J favours parallel spins.", "The Curie–Weiss temperature is much rougher than an ordering temperature, and can have the wrong sign where couplings compete.", "A coupling's neighbours are the number of such pairs that an atom of its first site has, on average.", "The remaining notes are on the crystal's structure and ground state.", "r²SCAN puts the magnetic metals Cr, Fe and Co too low in energy beside many of their compounds, so one that has been made can seem unstable, most of all where that element is among its competing phases.", "r²SCAN can give a metal moments that are too large, or that the real one lacks, and can choose the wrong order."], "caution": "Some of these results are doubtful; see the notes after them.", "structure": {"origin_choice": 2, "cell": {"a": 5.968, "b": 8.663, "c": 9.347}, "sites": [["La", "8a", 0.125, 0.125, 0.125], ["Fe", "16g", 0.125, 0.125, 0.4919], ["C", "16f", 0.125, 0.4492, 0.125]], "relaxed_in": "r²SCAN", "starting_structure": "a calculated one from the Alexandria database"}, "values": {"neel_temperature_K": 212, "mean_field_temperature_K": 298, "curie_weiss_temperature_K": -517, "model_keeps_the_order": true, "magnon_bandwidth_meV": 218, "fastest_magnon_speed_km_per_s": 100, "slowest_magnon_speed_km_per_s": 55, "mean_spins_with_what_they_induce_μB": {"Fe": 0.92}, "chief_couplings": [{"pair": "Fe–Fe", "distance_Å": 2.49, "neighbours": 1, "spins": "opposed", "J_meV": -22.8}, {"pair": "Fe–Fe", "distance_Å": 2.63, "neighbours": 2, "spins": "parallel", "J_meV": -9.9}, {"pair": "Fe–Fe", "distance_Å": 3.52, "neighbours": 4, "spins": "opposed", "J_meV": -14.7}, {"pair": "Fe–Fe", "distance_Å": 3.7, "neighbours": 2, "spins": "opposed", "J_meV": -3.0}, {"pair": "Fe–Fe", "distance_Å": 5.26, "neighbours": 2, "spins": "parallel", "J_meV": 6.0}, {"pair": "Fe–Fe", "distance_Å": 5.26, "neighbours": 2, "spins": "parallel", "J_meV": -2.1}, {"pair": "Fe–Fe", "distance_Å": 5.49, "neighbours": 2, "spins": "parallel", "J_meV": -4.4}, {"pair": "Fe–Fe", "distance_Å": 5.49, "neighbours": 4, "spins": "opposed", "J_meV": 0.4}, {"pair": "Fe–Fe", "distance_Å": 5.54, "neighbours": 4, "spins": "parallel", "J_meV": -3.0}]}, "ground_state": {"method": "r²SCAN", "program": "dft", "energy_above_hull_meV_per_atom": 152, "magnetic_order": "antiferromagnetic", "kind_of_order_is_decided_in_this_method": false}, "notes_on_the_results": {"notes": ["The state that began with all its spins parallel has lost its moments, and lies 2.3 meV per spin above this order in r²SCAN, which is far less than parallel spins do in the model. So its spins don't follow the model, and none of these values can be relied on.", "In this calculation it is a metal.", "All of one atom's couplings add up to: Fe +76.9 meV. In such a sum each counts as positive where it favours this order. The model fades them out between 12 and 24 Å, and each sum is of the faded ones, though the chief couplings are given whole. In the model, parallel spins lie 105 meV per spin above this order, with the structure held.", "In the model this order is stable against every small turn, so no spiral, canting or other order lies lower.", "Moments this small change their size as they turn, which the model leaves out, so the temperatures may be wrong by a factor of two or more. Couplings that oppose this order cancel 50% of those that favour it. The Monte Carlo's figure is sensitive to errors in that share.", "The magnons are from linear spin-wave theory without anisotropy. The higher magnons would be broadened by the electrons' spin flips. The model holds these small moments at a fixed size, so its magnons may be far off.", "The response is on a k-mesh of 840 points, with a smearing of 0.1 eV.", "A metal's distant couplings converge slowly. In our test on 142 metals of up to 16 atoms, by the force theorem, a k-mesh 1.5 times as fine, with the couplings faded out by 36 Å, changed the mean-field temperature by a median 1%. It changed those stiffnesses and magnon speeds that we would give as values by a median 3%, and one in ten by over 14%, and it reversed the order's stability against small turns in 9 of the metals.", "The remaining notes are on the crystal's structure and ground state.", "Another structure of this formula, one from Alexandria in space group I4/mmm, lies 29 meV per atom below the crystal.", "The magnetic order is undecided, since the lowest states are too close to rank with confidence."]}, "run_times": {"this_property": ["r²SCAN single point (10 atoms, 5×5×5 k-mesh, spin-polarised, light settings): 11 s on 4 vCPUs (AMD EPYC).", "r²SCAN single point with exchange couplings (10 atoms, 840 k-points, spin-polarised): 13 min on 8 vCPUs (Intel Xeon).", "UppASD, classical Heisenberg Monte Carlo temperature scan with the model's ground state and spin waves (4 spins and 3,834 couplings per cell, supercells of some thousands of spins): 6.8 min on 4 vCPUs (AMD EPYC).", "Together these used 2.3 vCPU-hours."]}}